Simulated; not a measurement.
{"series": "Capture at the levels of Ag_Si in β-Si₃N₄", "what_changes": "the charge", "about": "These values are gathered from the members' own records, and the series may have further members that aren't given here. A pair of members is compared in the methods that have both. The methods disagree on it if two put it in opposite orders, each by more than any stated margin, and it's otherwise too close to tell if one is within that margin. Signs are counted likewise. A percentage is null where the mean size is within the margin. Agreement between methods doesn't show that they're right.", "quantities": [{"quantity": "the level above the valence band, in eV", "methods_and_checks": ["DFT, in supercells of 120 to 224 sites, with the screened hybrid HSE06, r²SCAN with 1/ε∞ of exact exchange (DD-r²SCAN), the middle-range hybrid HISS and plain r²SCAN. Each has its own band edges and its own curves, along the line between the two charges' minima. A small v is a vacancy. HSE06's levels passed their lab check, missing 55 measured ones, mostly in Si, Ge and GaN, by 0.13 eV on average (10% of the gap), while HISS's and r²SCAN's failed it. HSE06's differences within a host missed by 0.14 eV, nearly their own mean size, its only three in oxides were about 0.4 eV too shallow, and no gate oxide or silicon nitride was checked."], "members": [{"member": "(+1/0)", "note": "Its own record has further notes. It's outside the gap in r²SCAN.", "HSE06": 0.19, "DD-r²SCAN": 0.81, "HISS": 0.68, "r²SCAN": -0.2}, {"member": "(0/-1)", "HSE06": 0.94, "DD-r²SCAN": 1.43, "HISS": 1.25, "r²SCAN": 0.6}, {"member": "(-1/-2)", "HSE06": 1.89, "DD-r²SCAN": 2.39, "HISS": 2.21, "r²SCAN": 1.52}, {"member": "(-2/-3)", "HSE06": 3.21, "DD-r²SCAN": 3.73, "HISS": 3.64, "r²SCAN": 2.72}], "agreement": {"margin": 0.03, "all methods": {"on_each_pair's_order": {"agree": 6, "disagree": 0}}, "DD-r²SCAN against HSE06": {"on_each_member's_sign": {"agree": 4, "disagree": 0}, "on_each_pair's_order": {"agree": 6, "disagree": 0}, "mean_difference": 0.533, "mean_absolute_difference_as_percent_of_the_mean_size": 34.2, "mean_absolute_difference_in_changes_between_members_as_percent_of_their_mean_size": 4.1}, "HISS against HSE06": {"on_each_member's_sign": {"agree": 4, "disagree": 0}, "on_each_pair's_order": {"agree": 6, "disagree": 0}, "mean_difference": 0.388, "mean_absolute_difference_as_percent_of_the_mean_size": 24.9, "mean_absolute_difference_in_changes_between_members_as_percent_of_their_mean_size": 6.5}, "r²SCAN against HSE06": {"on_each_pair's_order": {"agree": 6, "disagree": 0}, "mean_difference": -0.397, "mean_absolute_difference_as_percent_of_the_mean_size": 25.5, "mean_absolute_difference_in_changes_between_members_as_percent_of_their_mean_size": 4.7}}}, {"quantity": "the mean of the two charges' relaxation energies, in eV", "methods_and_checks": ["DFT, in supercells of 120 to 224 sites, with the screened hybrid HSE06, r²SCAN with 1/ε∞ of exact exchange (DD-r²SCAN), the middle-range hybrid HISS and plain r²SCAN. Each has its own band edges and its own curves, along the line between the two charges' minima. A small v is a vacancy. These missed their lab check: 20 in HSE06, mostly in GaN, were too large by 0.17 eV on average (53% of their mean), as an offset and not a factor, though changes within a host were good to 28%."], "members": [{"member": "(+1/0)", "note": "Its own record has further notes. r²SCAN's rests on an extended curve.", "HSE06": 0.49, "DD-r²SCAN": 0.62, "HISS": 0.7}, {"member": "(0/-1)", "note": "r²SCAN's rests on an extended curve.", "HSE06": 0.59, "DD-r²SCAN": 0.68, "HISS": 0.73, "r²SCAN": 0.51}, {"member": "(-1/-2)", "HSE06": 0.58, "DD-r²SCAN": 0.61, "HISS": 0.64, "r²SCAN": 0.52}, {"member": "(-2/-3)", "HSE06": 0.66, "DD-r²SCAN": 0.67, "HISS": 0.7, "r²SCAN": 0.63}]}, {"quantity": "the classical barrier to capturing a hole, in eV, where the level is in the gap and the curves give one under 2.5", "methods_and_checks": ["DFT, in supercells of 120 to 224 sites, with the screened hybrid HSE06, r²SCAN with 1/ε∞ of exact exchange (DD-r²SCAN), the middle-range hybrid HISS and plain r²SCAN. Each has its own band edges and its own curves, along the line between the two charges' minima. A small v is a vacancy. These missed their lab check: half of 16 in HSE06 were 0.12 to 2.3 eV where the measured activation energy is under 0.09, so a high one doesn't show that the real capture is slow."], "members": [{"member": "(+1/0)", "note": "Its own record has further notes. DD-r²SCAN's rests on an extended curve.", "HSE06": 0.05, "DD-r²SCAN": 0.02, "HISS": 0.0}, {"member": "(0/-1)", "note": "HSE06's, DD-r²SCAN's, HISS's and r²SCAN's rest on an extended curve.", "HSE06": 0.07, "r²SCAN": 0.01}, {"member": "(-1/-2)", "note": "HSE06's, DD-r²SCAN's, HISS's and r²SCAN's rest on an extended curve."}, {"member": "(-2/-3)", "note": "HSE06's and r²SCAN's rest on an extended curve."}]}]}